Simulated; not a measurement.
{"series": "Exchange of hydroxide, oxide or water for C₂H₈O₇P₂, to give Ti(IV) with 1 × 1-hydroxyethane-1,1-diphosphonate, at a net charge of q", "what_changes": "the net charge q, by protons", "about": "These values are gathered from the members' own records, and the series may have further members that aren't given here. A pair of members is compared in the methods that have both. The methods disagree on it if two put it in opposite orders, each by more than any stated margin, and it's otherwise too close to tell if one is within that margin. Signs are counted likewise. A percentage is null where the mean size is within the margin. Agreement between methods doesn't show that they're right.", "quantities": [{"quantity": "log₁₀ K of exchange, with 12 outer waters", "methods_and_checks": ["Single points in def2-TZVPD and SMD water, with any CCSD(T) in a local approximation (DLPNO) and near its basis limit, on B3LYP-D4's structures and vibrations of the lowest forms that a learned potential proposed, at 25 °C. Any CCSD(T) has ωB97M-V's outer waters. All methods share their arrangements, which scatter by about 6 kJ/mol a solute, so small differences between members may be chance. We found too few measured constants of this sort to check it. As a rough guide, this is the check of our binding constants. Against 553 binding constants that were measured, or follow from measured constants, ωB97M-V's values with 12 outer waters were 2.5 powers of ten off on average (50% of their mean size), with a mean error of +1.8."], "members": [{"member": "q = +2", "note": "[TiO(H₂O)₅]²⁺ + C₂H₈O₇P₂ ⇌ [Ti(C₂H₈O₇P₂)(OH)₂(H₂O)₂]²⁺ + 2 H₂O. Its record lists a doubt.", "ωB97M-V": 5.6, "PBE0-D3(BJ)": 6.8, "r²SCAN-D4": 7.0}, {"member": "q = 0", "note": "[Ti(OH)₄(H₂O)₂] + C₂H₈O₇P₂ ⇌ [TiO(C₂H₆O₇P₂)(H₂O)₃] + 2 H₂O.", "ωB97M-V": 14.0, "PBE0-D3(BJ)": 13.2, "r²SCAN-D4": 10.1}], "agreement": {"margin": 0.5, "all methods": {"on_each_member's_sign": {"agree": 2, "disagree": 0}, "on_each_pair's_order": {"agree": 1, "disagree": 0}}, "PBE0-D3(BJ) against ωB97M-V": {"on_each_member's_sign": {"agree": 2, "disagree": 0}, "on_each_pair's_order": {"agree": 1, "disagree": 0}, "mean_difference": 0.2, "mean_absolute_difference_as_percent_of_the_mean_size": 10.2, "mean_absolute_difference_in_changes_between_members_as_percent_of_their_mean_size": 23.8}, "r²SCAN-D4 against ωB97M-V": {"on_each_member's_sign": {"agree": 2, "disagree": 0}, "on_each_pair's_order": {"agree": 1, "disagree": 0}, "mean_difference": -1.25, "mean_absolute_difference_as_percent_of_the_mean_size": 27.0, "mean_absolute_difference_in_changes_between_members_as_percent_of_their_mean_size": 63.1}}}, {"quantity": "log₁₀ K of exchange, with no outer waters", "methods_and_checks": ["Single points in def2-TZVPD and SMD water, with any CCSD(T) in a local approximation (DLPNO) and near its basis limit, on B3LYP-D4's structures and vibrations of the lowest forms that a learned potential proposed, at 25 °C. Each species' form was chosen by ωB97M-V, allowing for outer waters, and so needn't be its lowest without them, or in another method. We found too few measured constants of this sort to check it. As a rough guide, this is the check of our binding constants. Against 553 binding constants that were measured, or follow from measured constants, ωB97M-V's values with no outer waters were 9.3 powers of ten off on average (185% of their mean size), with a mean error of +9.3."], "members": [{"member": "q = +2", "note": "[TiO(H₂O)₅]²⁺ + C₂H₈O₇P₂ ⇌ [Ti(C₂H₈O₇P₂)(OH)₂(H₂O)₂]²⁺ + 2 H₂O. Its record lists a doubt.", "ωB97M-V": 2.3, "PBE0-D3(BJ)": 3.7, "r²SCAN-D4": 3.6, "LC-ωPBE-D3(BJ)": 2.8}, {"member": "q = 0", "note": "[Ti(OH)₄(H₂O)₂] + C₂H₈O₇P₂ ⇌ [TiO(C₂H₆O₇P₂)(H₂O)₃] + 2 H₂O.", "ωB97M-V": 18.3, "PBE0-D3(BJ)": 17.8, "r²SCAN-D4": 15.3, "LC-ωPBE-D3(BJ)": 21.0}], "agreement": {"margin": 0.5, "all methods": {"on_each_member's_sign": {"agree": 2, "disagree": 0}, "on_each_pair's_order": {"agree": 1, "disagree": 0}}, "PBE0-D3(BJ) against ωB97M-V": {"on_each_member's_sign": {"agree": 2, "disagree": 0}, "on_each_pair's_order": {"agree": 1, "disagree": 0}, "mean_difference": 0.45, "mean_absolute_difference_as_percent_of_the_mean_size": 9.2, "mean_absolute_difference_in_changes_between_members_as_percent_of_their_mean_size": 11.9}, "r²SCAN-D4 against ωB97M-V": {"on_each_member's_sign": {"agree": 2, "disagree": 0}, "on_each_pair's_order": {"agree": 1, "disagree": 0}, "mean_difference": -0.85, "mean_absolute_difference_as_percent_of_the_mean_size": 20.9, "mean_absolute_difference_in_changes_between_members_as_percent_of_their_mean_size": 26.9}, "LC-ωPBE-D3(BJ) against ωB97M-V": {"on_each_member's_sign": {"agree": 2, "disagree": 0}, "on_each_pair's_order": {"agree": 1, "disagree": 0}, "mean_difference": 1.6, "mean_absolute_difference_as_percent_of_the_mean_size": 15.5, "mean_absolute_difference_in_changes_between_members_as_percent_of_their_mean_size": 13.7}}}, {"quantity": "the product's shortest bond from the centre to that ligand, in Å", "methods_and_checks": ["B3LYP-D4 in C-PCM water, with no outer waters. Each species' form was chosen by ωB97M-V, allowing for outer waters, and so needn't be its lowest without them, or in another method."], "members": [{"member": "q = +2", "note": "In [Ti(C₂H₈O₇P₂)(OH)₂(H₂O)₂]²⁺.", "B3LYP-D4": 2.083}, {"member": "q = 0", "note": "In [TiO(C₂H₆O₇P₂)(H₂O)₃].", "B3LYP-D4": 1.965}]}]}